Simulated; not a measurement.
{"formula": "Ba2PtPuO6", "space_group": "C2/m", "property": "magnetic ordering temperature, exchange couplings and magnons", "method": {"name": "r²SCAN linear response, with a classical Monte Carlo", "program": "The DFT code and UppASD 6.0.2", "known_error": "Our tests had too few crystals with such spins to give its error, but a weak ferromagnet's temperature can be over ten times too high."}, "notes": ["These values belong to the calculated collinear order, which may well not be the real one, and another order would have others.", "The spins are turned slightly, with all the electrons free to relax, and the energy is mapped on E = −Σ J e·e over pairs of unit vectors, so a positive J favours parallel spins.", "The response is on a k-mesh of 576 points, with 112 empty bands and a smearing of 0.1 eV.", "The response leaves out the U with which the crystal was relaxed.", "The Curie–Weiss temperature is much rougher than an ordering temperature, and can have the wrong sign where couplings compete.", "An element's sites are numbered as they come in the structure.", "The remaining notes are on the crystal's structure and ground state.", "The magnetic orders were compared without spin–orbit coupling, which is strong on Pt, and can change which is lowest.", "r²SCAN+U can choose the wrong magnetic order, or give one to a crystal that really has none."], "caution": "Some of these results are doubtful; see the notes after them.", "values": {"curie_temperature_K": null}, "structure": {"cell": {"a": 11.457, "b": 5.834, "c": 5.395, "beta": 113.22}, "sites": [["Ba", "4i", 0.2315, 0, 0.709], ["Pt", "2a", 0, 0, 0], ["Pu", "2d", 0, 0.5, 0.5], ["O", "4i", 0.3233, 0, 0.2466], ["O", "8j", 0.0662, 0.2344, 0.2852]], "relaxed_in": "r²SCAN+U (U = 1 eV on Pu)", "starting_structure": "a calculated one from the Alexandria database"}, "ground_state": {"method": "r²SCAN+U", "program": "dft", "energy_above_hull_meV_per_atom": 72, "magnetic_order": "ferrimagnetic", "kind_of_order_is_decided_in_this_method": false}, "notes_on_the_results": {"notes": ["Because of the f moments of Pu, none of the figures below is given as a value.", "An oxide or a halide without a gap is often a false metal, whose couplings can be far from the real crystal's.", "In this calculation it is a metal. Its spins are Pt 0.48 and Pu 2.48 μB, with what they induce around them. The moments on O1 (0.14 μB) and O2 (0.11 μB) count as induced, and not as spins. Spin–orbit coupling is left out, and the functional describes the f moments of Pu badly, so what follows may be far from the truth.", "The chief couplings in meV, each with the first atom's number of such neighbours and how their spins lie: Pt–Pu −17.9 (4 at 3.97 Å, opposed), −0.9 (2 at 5.28 Å, opposed); Pt–Pt +3.5 (2 at 5.40 Å, parallel), +1.9 (2 at 5.83 Å, parallel); Pu–Pu −1.9 (2 at 5.40 Å, parallel), −7.3 (2 at 5.83 Å, parallel).", "All of one atom's couplings add up to: Pt +85.7, Pu +53.4 meV. In such a sum each counts as positive where it favours this order. The model fades them out between 7 and 14 Å, and each sum is of the faded ones, though the chief couplings are given whole. In the model, parallel spins lie 72 meV per spin above this order, with the structure held.", "In the model this order is stable against every small turn, so no spiral, canting or other order lies lower.", "In a classical Monte Carlo (UppASD) it orders at 148 K, against 276 K in mean field. In one direction its order has next to no stiffness, since its layers or chains are hardly coupled or since couplings cancel, and a lone layer or chain of such spins never quite orders. So the Monte Carlo's figure is only an estimate: the temperature at which the order spreads across the finite sample that was simulated, or across one of its layers. Whether and where the real crystal orders would depend on its anisotropy and on quantum fluctuations, which are left out. The Curie–Weiss temperature is −172 K. In a ferrimagnet the Curie–Weiss temperature describes only the susceptibility far above the transition, and says little about the transition itself.", "Magnons, by UppASD's linear spin-wave theory without anisotropy: their band is 394 meV wide, and the stiffness D of ħω = Dq² is 177 meV Å², the geometric mean of three principal values that run from 24 to 640. That is an exchange stiffness A of 0.86 pJ/m. The higher magnons would be broadened by the electrons' spin flips.", "The remaining notes are on the crystal's structure and ground state.", "The crystal lies 72 meV per atom above another structure of this formula, one built by analogy with a form of Ba₂CePtO₆, in space group Fm-3m.", "The ground state's moments on plutonium are the spins alone, without the orbital moments that spin–orbit coupling brings. The real moments on plutonium, and their order, may be quite different, or they may vanish.", "The magnetic order is undecided, since the lowest states are too close to rank with confidence.", "The crystal comes out as a metal with its U, which suits insulators: a U favours moments, and an order of charges or orbitals that would open a gap can be missed.", "Spin–orbit coupling takes the ground state's density of states at the Fermi level from 0.08 to 0.11 per eV per atom."]}, "run_times": {"this_property": ["r²SCAN single point (10 atoms, 100 k-points, spin-polarised, light settings): 55 s on 4 vCPUs (Intel Xeon).", "r²SCAN single point with exchange couplings (10 atoms, 576 k-points, spin-polarised): 38 min on 16 vCPUs (Intel Xeon).", "UppASD, classical Heisenberg Monte Carlo temperature scan with the model's ground state and spin waves (2 spins and 144 couplings per cell, supercells of some thousands of spins): 26 s on 16 vCPUs (AMD EPYC).", "Together these used 10 vCPU-hours."]}}